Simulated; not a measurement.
{"formula": "Ca3MgNp2N6", "space_group": "C2/m", "property": "band gap", "method": {"name": "HSE06, without phonons or spin–orbit coupling", "program": "dft", "known_error": "We have no test on such magnets, and in our tests on four magnetic dioxides of actinides HSE06 missed the measured gap by 0.3 eV on average."}, "notes": ["Spin–orbit coupling, which is left out, splits the 5f bands of neptunium, and may change this gap markedly.", "HSE06 with spin–orbit coupling isn't set up here for magnets.", "Coordinates of k are in the reciprocal axes of the conventional cell.", "The remaining notes are on the crystal's structure and ground state.", "A partly filled 5f shell has several states in r²SCAN, and a calculation can end in one that is up to 0.1 eV per atom above the lowest, with another gap and another ranking of the magnetic orders.", "The ground state's moments on neptunium are the spins alone, without the orbital moments that spin–orbit coupling brings. The real moments on neptunium, and their order, may be quite different, or they may vanish.", "r²SCAN puts the filled 5f levels of neptunium too high and the empty ones too low, so the real gap may be much wider than r²SCAN's.", "The ground state's two gaps alone don't show whether spin–orbit coupling has inverted the bands.", "r²SCAN can choose the wrong magnetic order, or give one to a crystal that really has none."], "values": {"band_gap_eV": 1.7, "gap_type": "direct", "valence_top_at": "zone-boundary point k = (1, 0, 0)", "conduction_bottom_at": "zone-boundary point k = (1, 0, 0)", "least_direct_gap_eV": 1.7, "band_gap_with_spin_orbit_eV": null}, "structure": {"cell": {"a": 14.283, "b": 3.537, "c": 7.02, "beta": 105.72}, "sites": [["Ca", "2a", 0, 0, 0], ["Ca", "4i", 0.3371, 0, 0.6578], ["Mg", "2c", 0, 0, 0.5], ["Np", "4i", 0.3372, 0, 0.182], ["N", "4i", 0.159, 0, 0.5955], ["N", "4i", 0.1832, 0, 0.082], ["N", "4i", 0.4839, 0, 0.2418]], "relaxed_in": "r²SCAN", "starting_structure": "a calculated one from the Alexandria database"}, "ground_state": {"method": "r²SCAN", "program": "dft", "energy_above_hull_meV_per_atom": 29, "band_gap_eV": 0.43, "band_gap_with_spin_orbit_eV": 0.3, "magnetic_order": "ferromagnetic"}, "notes_on_the_results": {"notes": ["Both edges belong to the majority spin."]}, "run_times": {"this_property": ["HSE06 single point with band energies (12 atoms, 36 k-points, bands at 4 k-points, spin-polarised): 2.9 min on 16 vCPUs (Intel Xeon).", "PBEsol+U single point, 2 runs (12 atoms, 15 k-points, spin-polarised): 17 to 28 s each on 4 vCPUs (Intel Xeon).", "PBEsol+U search for the lowest filling of the orbitals (12 atoms, 15 k-points, spin-polarised, light settings): 1.9 min on 4 vCPUs (Intel Xeon).", "HSE06 single point with band energies, with its SCF unconverged, 2 runs (12 atoms, 36 k-points, bands at 4 k-points, spin-polarised): 47 to 66 s each on 16 vCPUs.", "Together these used 86 vCPU-minutes."]}}